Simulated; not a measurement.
{"formula": "Ni4Pt", "space_group": "Imma", "property": "plasma frequency and Fermi velocity", "method": {"name": "r²SCAN", "program": "The DFT code and BoltzTraP2 26.3.1", "known_error": "In our tests on 28 metals, its plasma frequencies missed the measured ones by 13% in the median and were mostly too high, most of all in the magnets Fe and FeSn, at 1.7 and 2.6 times the measured."}, "notes": ["BoltzTraP2 interpolated the bands from 2044 irreducible k-points. The sums over the Fermi surface are at 300 K, without spin–orbit coupling. The plasma frequency is Drude's, unscreened. All electrons are taken to have one mean free path λ, which isn't calculated. Correlations that make electrons heavier are left out.", "These are the figures of the magnetic order that is given, and can change much with that order.", "The remaining notes are on the crystal's structure and ground state.", "Another structure of this formula, one from Alexandria in space group I4/m, lies 68 meV per atom below the crystal.", "r²SCAN can give a metal moments that are too large, or that the real one lacks, and can choose the wrong order."], "values": {"plasma_frequency_eV": 4.93, "rms_fermi_velocity_1e5_m_per_s": 3.09, "resistivity_times_mean_free_path_1e-16_ohm_m2": 9.04, "lowest_plasma_frequency_eV": 4.54, "highest_plasma_frequency_eV": 5.57, "resistivity_times_mean_free_path_along_best_axis_1e-16_ohm_m2": 7.13, "resistivity_times_mean_free_path_along_worst_axis_1e-16_ohm_m2": 11.2, "spin_polarisation_of_current_percent": 48}, "structure": {"cell": {"a": 3.865, "b": 5.01, "c": 12.053}, "sites": [["Ni", "4a", 0, 0, 0], ["Ni", "4e", 0, 0.25, 0.3895], ["Ni", "8h", 0, 0.0092, 0.1974], ["Pt", "4e", 0, 0.25, 0.6031]], "relaxed_in": "r²SCAN", "starting_structure": "a calculated one from the Alexandria database"}, "ground_state": {"method": "r²SCAN", "program": "dft", "energy_above_hull_meV_per_atom": 73, "magnetic_order": "ferromagnetic"}, "notes_on_the_results": {"notes": ["The plasma frequency is 5.57 eV along b, 4.63 along c and 4.54 along a, with a root mean square of 4.93.", "The resistivity times λ is 7.13 × 10⁻¹⁶ Ω m² along b, 9.74 along a and 11.2 along c, with a harmonic mean of 9.04.", "The mean plasma frequency is 4.24 eV for the majority spin and 2.51 eV for the minority spin, which add in squares. In these sums the two spins have 0.12 and 1.02 states per eV and atom, with root-mean-square velocities of 8.16 and 1.66 × 10⁵ m/s. With one relaxation time, the current's spin polarisation is 48%, in favour of the majority spin."]}, "run_times": {"this_property": ["r²SCAN single point with band energies, 13 runs (10 atoms, 800 k-points, spin-polarised): from 27 s (bands at 340 k-points) to 60 s (bands at 320 k-points) on 16 vCPUs (AMD EPYC), summing to 9.3 min.", "BoltzTraP2, band interpolation and Boltzmann transport, 4 runs (10 atoms, 21 bands): from 40 s (112 irreducible k-points) to 70 s (2,044 irreducible k-points) on 4 vCPUs (Intel Xeon), summing to 3.4 min.", "Together these used 2.7 vCPU-hours."]}}